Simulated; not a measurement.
{"formula": "V2Pd8As", "space_group": "Immm", "property": "Bader charges", "method": {"name": "r²SCAN, with Bader's analysis of the density", "program": "our DFT code", "known_error": "In our tests on over 100 crystals, our DFT code's and VASP's mean charges of an element differed by 0.01 e in the median, and by about 0.3 e at most, in perchlorates, where our DFT code's match a calculation with all the electrons."}, "notes": ["Sites are numbered by element in the order of the structure's list, and are given only where an element's atoms differ by 0.05 e or more.", "A Bader charge is not an oxidation state: in a salt it's usually smaller, and in an alloy it also counts how the atoms share the space.", "Our own script averages the atoms' charges, and gives any maximum of the density on a bond between two like atoms of a non-metal or metalloid to those atoms.", "Electrons between the atoms, as in an electride, count as an atom's unless the density has a maximum there.", "The remaining notes are on the crystal's structure and ground state.", "A non-collinear magnetic order, of which none was calculated, may be lower.", "r²SCAN can give a metal moments that are too large, or that the real one lacks, and can choose the wrong order."], "caution": "The crystal's structure or ground state is in some doubt; see the notes after the results.", "structure": {"cell": {"a": 4.468, "b": 5.592, "c": 13.424}, "sites": [["V", "4i", 0, 0, 0.1901], ["Pd", "4g", 0, 0.2444, 0], ["Pd", "4j", 0.5, 0, 0.3127], ["Pd", "8l", 0, 0.2624, 0.3615], ["As", "2c", 0.5, 0.5, 0]], "relaxed_in": "r²SCAN", "starting_structure": "a calculated one from the Alexandria database"}, "values": {"mean_charges_e": {"V": 1.27, "Pd": -0.35, "As": 0.24}, "charges_of_unlike_sites_e": {"Pd1": -0.23, "Pd2": -0.39, "Pd3": -0.38}, "mean_basin_volumes_Å3": {"V": 10.3, "Pd": 16.7, "As": 13.5}}, "ground_state": {"method": "r²SCAN", "program": "our DFT code", "energy_above_hull_meV_per_atom": 58, "magnetic_order": "antiferromagnetic"}, "notes_on_the_results": {"notes": ["The remaining notes are on the crystal's structure and ground state.", "The crystal's relaxation moved far from the starting structure.", "The crystal's relaxation began in space group C2/m with 11 atoms in the primitive cell, and ended within 0.03 Å of the higher symmetry of space group Immm."]}, "run_times": {"this_property": ["Our DFT code, r²SCAN single point with Bader charges, with its SCF unconverged (22 atoms, 288 k-points, spin-polarised): 25 min on 16 vCPUs (Intel Xeon).", "Our DFT code, r²SCAN single point with Bader charges (22 atoms, 288 k-points, spin-polarised): 19 min on 32 vCPUs (Intel Xeon).", "Together these used 17 vCPU-hours."]}}